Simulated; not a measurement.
{"formula": "Eu2IBr3", "space_group": "P6_3mc", "property": "magnetic ordering temperature, exchange couplings and magnons", "method": {"name": "r²SCAN+U (U = 5.4 eV on Eu) linear response, with a classical Monte Carlo", "program": "The DFT code and UppASD 6.0.2", "known_error": "It gave 0.5 to 2.9 times the measured one, and came within a quarter for none."}, "notes": ["These values belong to the calculated collinear order, which may well not be the real one, and another order would have others.", "The spins are turned slightly, with all the electrons free to relax, and the energy is mapped on E = −Σ J e·e over pairs of unit vectors, so a positive J favours parallel spins.", "The model leaves out anisotropy, which can hold a collinear order against a small gain.", "The Curie–Weiss temperature is much rougher than an ordering temperature, and can have the wrong sign where couplings compete.", "A coupling's neighbours are the number of such pairs that an atom of its first site has, on average.", "With the same couplings, quantum spins S would have mean-field and Curie–Weiss temperatures (S + 1)/S times as large as these classical ones.", "The model leaves out the spins' dipolar energy, which matters where they order at a few kelvin.", "With a U the couplings and magnons may still be too strong. Classical spins order too low, which can hide that in the temperature.", "An element's sites are numbered as they come in the structure.", "The values leave out spin–orbit coupling.", "The remaining notes are on the crystal's structure and ground state.", "r²SCAN can make the volume of a compound of divalent Eu 5% too small.", "r²SCAN puts europium's filled 4f states too high, so the real gap may be much wider than r²SCAN's.", "With spin–orbit coupling a gap in r²SCAN+rVV10 is usually too narrow, so it needn't be nearer the real one than the gap without.", "r²SCAN+rVV10 can choose the wrong magnetic order, or give one to a crystal that really has none."], "caution": "The crystal's structure or ground state is in some doubt; see the notes after the results.", "values": {"curie_temperature_K": null, "mean_field_temperature_K": null, "curie_weiss_temperature_K": 3.9, "model_keeps_the_order": false, "magnon_bandwidth_meV": null, "mean_spins_with_what_they_induce_μB": {"Eu1": 7.0, "Eu2": 7.0}, "chief_couplings": [{"pair": "Eu1–Eu1", "distance_Å": 4.52, "neighbours": 6, "J_meV": 0.23}, {"pair": "Eu2–Eu2", "distance_Å": 4.52, "neighbours": 6, "J_meV": 0.1}]}, "structure": {"cell": {"a": 4.516, "c": 25.201}, "sites": [["Eu", "2b", "1/3", "2/3", 0], ["Eu", "2b", "1/3", "2/3", 0.263], ["I", "2b", "1/3", "2/3", 0.5756], ["Br", "2a", 0, 0, 0.2022], ["Br", "2a", 0, 0, 0.4402], ["Br", "2b", "1/3", "2/3", 0.8248]], "relaxed_in": "r²SCAN+rVV10", "starting_structure": "a calculated one from the Open Quantum Materials Database"}, "ground_state": {"method": "r²SCAN+rVV10", "program": "dft", "energy_above_hull_meV_per_atom": 66, "magnetic_order": "ferromagnetic", "kind_of_order_is_decided_in_this_method": false}, "notes_on_the_results": {"notes": ["Europium's couplings are weak, so they can be sensitive to the PAW data, to the U, and to the orbitals on which that acts, which here are orthogonalised pseudo-atomic ones.", "In this calculation it is an insulator.", "All of one atom's couplings add up to: Eu1 +1.38, Eu2 +0.63 meV. The model fades them out between 7 and 14 Å, and each sum is of the faded ones, though the chief couplings are given whole.", "Cooled in UppASD, the model ends in another collinear order, 0.02 meV per spin below this order. That gain is 3.2% of the cooled state's energy. In that state the Eu1–Eu2 pairs at 8.02 Å that are parallel in this order have a mean cosine of −1.00, and the Eu1–Eu2 pairs at 10.25 Å that are parallel in this order have a mean cosine of −1.00.", "In a classical Monte Carlo (UppASD) the cooled state orders at 2.5 K, against 5.3 K in mean field. Since that state isn't the collinear order that was calculated, neither of its temperatures is given as a value.", "The response is on a k-mesh of 98 points, with a smearing of 0.05 eV.", "The remaining notes are on the crystal's structure and ground state.", "The magnetic order is undecided, since the lowest states are too close to rank with confidence.", "The gap depends on the order: in r²SCAN+rVV10 and on the same k-points, another state, with opposed spins and no net moment, has a gap that is 0.05 eV wider."]}, "run_times": {"this_property": ["r²SCAN+U single point (12 atoms, 72 k-points, spin-polarised, light settings): 49 s on 4 vCPUs (Intel Xeon).", "r²SCAN+U single point with exchange couplings (12 atoms, 98 k-points, spin-polarised): 5.4 min on 16 vCPUs (Intel Xeon).", "UppASD, classical Heisenberg Monte Carlo temperature scan with the model's ground state (4 spins and 212 couplings per cell, supercells of some thousands of spins): 2.8 min on 2 vCPUs (Intel Xeon).", "Together these used 96 vCPU-minutes."]}}